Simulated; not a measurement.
{"formula": "CsCaBr3", "space_group": "Pm-3m", "property": "band gap", "method": {"name": "HSE06, without phonons or spin–orbit coupling, but for the values that name the coupling", "program": "dft", "known_error": "In our tests on ten ionic halides to which it gave 4 to 6 eV, HSE06 was 1.1 to 2.6 eV narrower than the measured band gap."}, "structure": {"cell": {"a": 5.656}, "sites": [["Cs", "1a", 0, 0, 0], ["Ca", "1b", 0.5, 0.5, 0.5], ["Br", "3c", 0, 0.5, 0.5]], "relaxed_in": "r²SCAN+rVV10", "starting_structure": "a calculated one from the Materials Project"}, "values": {"band_gap_eV": 5.72, "gap_type": "indirect", "valence_top_at": "R", "conduction_bottom_at": "Γ", "least_direct_gap_eV": 5.97, "least_direct_gap_at": "Γ", "band_gap_with_spin_orbit_eV": 5.62}, "ground_state": {"method": "r²SCAN+rVV10", "program": "dft", "energy_above_hull_meV_per_atom": 0, "band_gap_eV": 5.18, "magnetic_order": "none"}, "notes_on_the_results": {"notes": ["The gap with spin–orbit coupling is HSE06's, less the 0.10 eV that the coupling takes from the gap in r²SCAN on this structure."]}, "run_times": {"this_property": ["HSE06 single point (5 atoms, 32 k-points): 9 s on 16 vCPUs (AMD EPYC).", "r²SCAN single point, 2 runs (5 atoms): 4 s (54 k-points) and 7 s (256 k-points) on 4 vCPUs (AMD EPYC).", "r²SCAN single point with band energies, 2 runs (5 atoms, 54 k-points): 5 s (bands at 10 k-points) and 7 s (bands at 36 k-points) on 4 vCPUs (AMD EPYC).", "r²SCAN+SOC single point with band energies (5 atoms, 54 k-points, with a search for the band edges over many further k-points): 7 s on 16 vCPUs (AMD EPYC).", "Together these used 5.8 vCPU-minutes.", "Of these, the runs added for a study of the band edges with spin–orbit coupling (methods run: r²SCAN, r²SCAN+SOC) used 3.4 vCPU-minutes.", "A calculation may also rest on runs that weren't added for it."]}}